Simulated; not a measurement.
{"formula": "SrPtZn2Ge", "space_group": "Imm2", "property": "optical response and colour of a metal", "method": {"name": "r²SCAN", "program": "dft", "known_error": "In our tests on 21 metals, its reflectance near 633 nm missed the measured one by 4 percentage points in the median, but by 19 to 28 in copper, TiN and AuAl₂, and in an earlier test by 38 in VN."}, "notes": ["The spectrum is that of independent particles, without local fields or spin–orbit coupling. The free electrons' damping isn't calculated, but taken as 0.1 eV. The transitions between bands are smeared by 0.1 eV, and their lifetimes, which would smooth peaks and dips, are left out.", "A reflectance is a flat surface's at normal incidence, and the colour is that of its mirror reflection in daylight. They and ε are means over polarisations. The film is free-standing and has that mean ε, and the sunlight is AM1.5G. The sphere is far smaller than the wavelength, and a value for a range is a mean over photon energy.", "The lowest plasmon is taken as the first energy at which ε₁ rises through zero with an ε₂ under 2, or under 5 if that zero is sharp. The strongest peak of energy loss can lie far higher. Over 8 eV ε₁ often grazes zero, so the plasmon can be many eV wide, and another zero could have counted. Its energy hasn't been tested against measurement."], "values": {"unscreened_plasma_energy_of_free_electrons_eV": 5.25, "least_unscreened_plasma_energy_over_polarisations_eV": 4.9, "polarisation_of_plasmon_and_onset": "along b", "lowest_plasmon_eV": 12.77, "interband_onset_eV": null, "reflectance_percent": {"450 nm": 48, "550 nm": 51, "633 nm": 58, "650 nm": 60}, "permittivity_at_633_nm": {"ε1": -6.3, "ε2": 11}, "interband_ε2": {"0.5 eV": 47, "0.75 eV": 27, "1 eV": 20, "1.25 eV": 20, "1.5 eV": 18, "2 eV": 10, "3 eV": 8.4, "5 eV": 6.5}, "plasmonic_quality_−ε1/ε2_at_633_nm": 0.58, "colour_CIELAB": {"L*": 77, "a*": 4, "b*": 4, "C*": 6}, "sunlight_absorbed_by_an_opaque_piece_percent": 39, "daylight_through_a_10_nm_film_percent": 37, "width_of_hyperbolic_range_eV": 0.0, "absorption_of_a_small_sphere_in_water_um2_per_um3": {"400 to 700 nm": 25, "700 to 1350 nm": 6.5}, "mean_interband_ε2_from_800_to_2500_nm": 25}, "structure": {"cell": {"a": 4.318, "b": 4.358, "c": 10.486}, "sites": [["Sr", "2a", 0, 0, 0], ["Pt", "2b", 0, 0.5, 0.256], ["Zn", "2a", 0, 0, 0.6238], ["Zn", "2b", 0, 0.5, 0.7486], ["Ge", "2a", 0, 0, 0.3753]], "relaxed_in": "r²SCAN", "starting_structure": "a calculated one from the Alexandria database"}, "ground_state": {"method": "r²SCAN", "program": "dft", "energy_above_hull_meV_per_atom": 113, "magnetic_order": "none"}, "notes_on_the_results": {"notes": ["The free electrons' plasma energy is 5.25 eV (4.9 along a, 5.7 along b and 5.2 along c). The plasmon is given for light polarised along b, where the crystal conducts best. That polarisation's ε₁ first rises through zero at 4.12 eV, but with an ε₂ of 6.2 that is too damped to count as a plasmon. The lowest zero that is sharp, or has little loss, is the plasmon at 12.77 eV.", "For light polarised along b, the ε₂ of the transitions between bands is already over 1 at 0.3 eV, the lowest energy that is looked at, so no onset is given. A clear window, in which it stays under 1 just above the plasmon, is looked for only where the plasmon lies under 5 eV.", "At 633 nm, by axis, ε is −1.3 + 11i along a, −12 + 12i along b and −5.6 + 9.1i along c. Depending on the polarisation, it reflects 47% along a, 70% along b and 57% along c, a contrast of 23 points.", "The absorption of a small sphere of it in water has no strong, clear peak between 0.5 and 5 eV, but rises to 72 μm² per μm³ by 5 eV. The sphere's plasmon needs ε₁ near −3.5 and a small ε₂.", "From 2.99 eV to 4.76 eV, ε₁ is negative for one polarisation and positive for another, and that is the widest of several such stretches. But to count as hyperbolic it has to be larger in size than ε₂ in both, and no such range is 0.05 eV wide. Within that stretch it comes nearest at 3.84 eV, where ε is −2.4 + 7.4i along a, −1.1 + 6.2i along b and 2.3 + 6.7i along c."]}, "run_times": {"this_property": ["r²SCAN single point with independent-particle optics (5 atoms, 600 k-points, 75 bands, k·p interpolation between the k-points): 1.9 min on 4 vCPUs (Intel Xeon)."]}}